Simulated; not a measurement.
{"series": "Loss of an alkene from NiPr2 in Hf(NiPr2)Z3, in the gas", "what_changes": "the ligand Z, which stays", "about": "These values are gathered from the members' own records, and the series may have further members that aren't given here. A pair of members is compared in the methods that have both. The methods disagree on it if two put it in opposite orders, each by more than any stated margin, and it's otherwise too close to tell if one is within that margin. Signs are counted likewise. A percentage is null where the mean size is within the margin. Agreement between methods doesn't show that they're right.", "quantities": [{"quantity": "the reaction's enthalpy at 298 K, in kJ/mol", "methods_and_checks": ["Single points, in Gaussian bases, on PBE0-D3(BJ) structures, with shared vibrational and spin–orbit terms. CCSD(T) is in a triple-zeta basis, with MP2's correction to quadruple zeta. A member may never have been made. The check that follows covers only the members that are marked as within it. On 16 measured enthalpies of reductive elimination (of H2, CH4, SiH4 or a halogen, mostly from groups 13 and 14), ωB97M-V is off by a mean of 11 kJ/mol (3.7%), and passes the marks that were set beforehand."], "members": [{"member": "HfCl3(NiPr2) (Z = Cl)", "ωB97M-V": 77.3, "PBE0-D3(BJ)": 85.6, "r²SCAN-D4": 76.2, "ωB97M(2)": 84.1, "CCSD(T)": 78.8}, {"member": "Hf(NMe2)3(NiPr2) (Z = NMe2, dimethylamido)", "ωB97M-V": 71.9, "PBE0-D3(BJ)": 80.0, "r²SCAN-D4": 69.7, "ωB97M(2)": 76.7}, {"member": "Hf(NiPr2)4 (Z = NiPr2, diisopropylamido)", "ωB97M-V": 27.8, "PBE0-D3(BJ)": 31.7, "r²SCAN-D4": 18.1, "ωB97M(2)": 28.8}, {"member": "Hf(NiPr2)(OMe)3 (Z = OMe, methoxo)", "ωB97M-V": 69.6, "PBE0-D3(BJ)": 76.8, "r²SCAN-D4": 69.0, "ωB97M(2)": 74.1, "CCSD(T)": 69.4}], "agreement": {"margin": 4.0, "all methods": {"on_each_member's_sign": {"agree": 4, "disagree": 0}, "on_each_pair's_order": {"agree": 5, "disagree": 0, "too_close_to_tell": 1}}, "PBE0-D3(BJ) against ωB97M-V": {"on_each_member's_sign": {"agree": 4, "disagree": 0}, "on_each_pair's_order": {"agree": 5, "disagree": 0, "too_close_to_tell": 1}, "mean_difference": 6.87, "mean_absolute_difference_as_percent_of_the_mean_size": 11.2, "mean_absolute_difference_in_changes_between_members_as_percent_of_their_mean_size": 9.4}, "r²SCAN-D4 against ωB97M-V": {"on_each_member's_sign": {"agree": 4, "disagree": 0}, "on_each_pair's_order": {"agree": 5, "disagree": 0, "too_close_to_tell": 1}, "mean_difference": -3.4, "mean_absolute_difference_as_percent_of_the_mean_size": 5.5, "mean_absolute_difference_in_changes_between_members_as_percent_of_their_mean_size": 18.8}, "ωB97M(2) against ωB97M-V": {"on_each_member's_sign": {"agree": 4, "disagree": 0}, "on_each_pair's_order": {"agree": 5, "disagree": 0, "too_close_to_tell": 1}, "mean_difference": 4.27, "mean_absolute_difference_as_percent_of_the_mean_size": 6.9, "mean_absolute_difference_in_changes_between_members_as_percent_of_their_mean_size": 11.7}, "CCSD(T) against ωB97M-V": {"on_each_member's_sign": {"agree": 2, "disagree": 0}, "on_each_pair's_order": {"agree": 1, "disagree": 0}, "mean_difference": 0.65, "mean_absolute_difference_as_percent_of_the_mean_size": 1.2, "mean_absolute_difference_in_changes_between_members_as_percent_of_their_mean_size": 22.1}}}, {"quantity": "the saddle point's enthalpy over the separate reactants at 298 K, in kJ/mol", "methods_and_checks": ["Single points, in Gaussian bases, on PBE0-D3(BJ) structures, with shared vibrational and spin–orbit terms. CCSD(T) is in a triple-zeta basis, with MP2's correction to quadruple zeta. A member may never have been made. The check that follows covers only the members that are marked as within it. A check on 9 measured activation energies (of β-hydride elimination from alkyls of B, Al and Ga, and of the decay of SiH4, Si2H6 and GeH4) missed its marks, as only 5 gave a saddle in PBE0. With ωB97M-V added for such saddles, 9 of the same cases give one, and ωB97M-V is off by a mean of 10 kJ/mol (6.3%), and most on Si2H6, whose saddle lies under its products. Its changes between like molecules are 83% off, and too few are clear for a verdict."], "members": [{"member": "HfCl3(NiPr2) (Z = Cl)", "ωB97M-V": 283.5, "PBE0-D3(BJ)": 272.4, "r²SCAN-D4": 251.4, "ωB97M(2)": 281.5, "CCSD(T)": 283.7}, {"member": "Hf(NMe2)3(NiPr2) (Z = NMe2, dimethylamido)", "ωB97M-V": 281.1, "PBE0-D3(BJ)": 273.1, "r²SCAN-D4": 270.2, "ωB97M(2)": 283.7}, {"member": "Hf(NiPr2)4 (Z = NiPr2, diisopropylamido)", "ωB97M-V": 272.9, "PBE0-D3(BJ)": 267.2, "r²SCAN-D4": 263.1, "ωB97M(2)": 274.7}, {"member": "Hf(NiPr2)(OMe)3 (Z = OMe, methoxo)", "ωB97M-V": 281.1, "PBE0-D3(BJ)": 275.2, "r²SCAN-D4": 271.2, "ωB97M(2)": 282.9, "CCSD(T)": 281.3}], "agreement": {"margin": 4.0, "all methods": {"on_each_member's_sign": {"agree": 4, "disagree": 0}, "on_each_pair's_order": {"agree": 2, "disagree": 1, "too_close_to_tell": 3}}, "PBE0-D3(BJ) against ωB97M-V": {"on_each_member's_sign": {"agree": 4, "disagree": 0}, "on_each_pair's_order": {"agree": 3, "disagree": 0, "too_close_to_tell": 3}, "mean_difference": -7.68, "mean_absolute_difference_as_percent_of_the_mean_size": 2.7, "mean_absolute_difference_in_changes_between_members_as_percent_of_their_mean_size": 57.5}, "r²SCAN-D4 against ωB97M-V": {"on_each_member's_sign": {"agree": 4, "disagree": 0}, "on_each_pair's_order": {"agree": 2, "disagree": 1, "too_close_to_tell": 3}, "mean_difference": -15.7, "mean_absolute_difference_as_percent_of_the_mean_size": 5.6, "mean_absolute_difference_in_changes_between_members_as_percent_of_their_mean_size": 213.5}, "ωB97M(2) against ωB97M-V": {"on_each_member's_sign": {"agree": 4, "disagree": 0}, "on_each_pair's_order": {"agree": 3, "disagree": 0, "too_close_to_tell": 3}, "mean_difference": 1.05, "mean_absolute_difference_as_percent_of_the_mean_size": 0.7, "mean_absolute_difference_in_changes_between_members_as_percent_of_their_mean_size": 43.4}, "CCSD(T) against ωB97M-V": {"on_each_member's_sign": {"agree": 2, "disagree": 0}, "on_each_pair's_order": {"agree": 0, "disagree": 0, "too_close_to_tell": 1}, "mean_difference": 0.2, "mean_absolute_difference_as_percent_of_the_mean_size": 0.1, "mean_absolute_difference_in_changes_between_members_as_percent_of_their_mean_size": null}}}]}